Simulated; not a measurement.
{"material": "amorphous SiO₂/largely crystalline HfO₂ with an oxide layer of Mg", "family": "dipole layers between amorphous silica and largely crystalline hafnia", "design": {"dopant": "Mg", "codopant": null, "share": 50}, "added_cations_1e14_per_cm2": {"Mg": 7.26}, "method": "Learned potentials made this structure. NEP89 quenched the two films, and PET-MAD relaxed them, and then, with every mass set to 25 u, melted the middle of the stack at 5000 K, held it at 3200 K for 4.5 ps, cooled it to 1400 K in 9 ps and then to 100 K, and relaxed it. r²SCAN at 500 eV (PAW, Γ point, dipole correction) then relaxed it for up to 12 steps, towards 0.12 eV/Å. Atoms tagged 0 stayed where the potentials put them, and those tagged 2 moved as one body. A threshold shift is the vacuum step of a blank, which is the same stack with a layer of HfO₂, less this stack's.", "check_against_measurements": "This method missed its check: for six elements, differences between mean shifts were 0.32 V off, where 0.25 was allowed and predicting no change gives 0.44. That supports a large change's direction, and not its size. The other quantities are unchecked.", "limits": "There is no silicon channel, gate metal or fixed charge, and the layer was put at the interface by hand. The potentials have no explicit long-range electrostatics. PET-MAD's energies favour large dipoles more than r²SCAN's do, so it probably exaggerates differences between layers. The slab's free faces can set its gap.", "note": "This is one small glass. Its step scatters by about 0.8 V from glass to glass, so only the mean of many is a prediction. A state's shares are as the DFT code divides it among the atoms, and another division would give other shares.", "caution": "Some of these results are doubtful; see the notes after them.", "zero_of_the_shifts": "The blank only adds HfO₂ to HfO₂, which should shift nothing, yet its vacuum step lies 0.26 ± 0.05 V from that of the stack with no layer, for an unknown cause. So the zero of these shifts is unsure by about that much, and those from the blank were mostly more negative than the measured ones.", "threshold_shift_of_all_cells_V": {"mean": -0.404, "standard_error": 0.085, "cells": 128, "mean_from_the_stack_with_no_layer": -0.139}, "r2SCAN": {"vacuum_step_hafnia_less_silica_eV": -0.387, "slab_gap_eV": 4.213, "highest_filled_state_shares": {"O": 0.95, "Si": 0.0, "Hf": 0.05, "Mg": 0.0}, "lowest_empty_state_shares": {"O": 0.65, "Si": 0.21, "Hf": 0.01, "Mg": 0.13}, "threshold_shift_V": -1.309, "largest_force_left_eV_per_angstrom": 0.094, "dopants": {"Mg": {"effective_coordination_number": 3.85, "oxygen_bond_angstrom": 2.004, "share_of_its_oxygens_on_Si": 0.91, "share_of_its_oxygens_on_Hf": 0.35}}, "Si_O_Si_bridges": 37, "oxygens_on_one_Si": 22, "O_O_bonds": 0}, "structure_from_the_learned_potentials": {"cell_angstrom": [10.5, 10.5, 28.0], "elements": "O O O O O Si Si O O O O O O O Si O O Si O O O Si Si Si Si O O Si O O O Si O Si O O O O O O O Si O O O Si O Si O O Si Si O O Si O Si O O Si Si O O O Si O Si O O Si O Si O O O O Hf Hf O Hf Hf O O O O O O O O Hf O O Hf Hf O Hf O Hf Hf O O O Hf O Hf Hf O Hf O Hf O O O O Hf O Hf Hf O Hf O Hf O Hf O O O O O O O O O O O O O O O Hf Hf Hf O O Mg Mg O O Mg Mg O O O Mg O Mg O Mg Mg O", "tags": "0001000011000001111000010111010011111001001001101011111011010011100111102112122122111112222121222111112112221121221212221112111222121122212121121111111111111111", "positions_angstrom": [[8.595, 2.858, 5.208], [7.49, 2.323, 7.519], [4.572, 2.184, 7.803], [2.657, 3.999, 12.577], [8.938, 7.068, 8.46], [7.246, 3.088, 6.11], [4.482, 1.883, 6.214], [7.182, 4.684, 6.392], [7.248, 3.498, 11.418], [2.674, 1.212, 9.3], [0.291, 10.341, 7.873], [3.583, 8.041, 5.756], [9.866, 8.601, 6.167], [5.073, 6.066, 6.321], [10.054, 2.414, 5.811], [1.713, 7.857, 14.961], [4.821, 5.462, 12.047], [3.834, 2.383, 9.254], [3.357, 3.918, 9.67], [5.875, 2.416, 5.53], [7.478, 7.368, 6.358], [3.532, 6.531, 6.36], [8.811, 2.454, 8.441], [5.259, 0.363, 11.127], [6.568, 6.095, 6.895], [8.844, 3.773, 9.32], [1.72, 9.381, 10.236], [3.41, 5.375, 12.876], [2.935, 6.519, 7.881], [5.063, 8.339, 14.084], [10.207, 0.818, 5.473], [3.209, 9.513, 6.344], [2.359, 6.605, 12.56], [1.795, 7.906, 13.347], [1.348, 1.622, 12.432], [7.748, 1.642, 13.773], [9.08, 1.175, 9.357], [2.65, 5.409, 5.547], [6.499, 6.269, 8.516], [0.874, 0.178, 14.448], [4.184, 0.282, 5.969], [2.167, 3.931, 6.088], [1.374, 5.818, 9.91], [8.343, 9.506, 7.985], [10.048, 2.59, 7.421], [7.702, 6.768, 9.529], [7.411, 4.935, 17.737], [9.527, 10.202, 8.883], [8.273, 5.813, 10.683], [0.786, 3.398, 5.384], [4.106, 9.656, 13.795], [7.138, 3.021, 14.178], [9.428, 9.456, 10.345], [4.321, 9.914, 10.212], [5.993, 8.028, 15.395], [2.064, 4.099, 7.722], [2.914, 10.051, 9.394], [4.84, 1.934, 10.571], [1.741, 9.798, 5.749], [8.548, 4.196, 10.868], [8.673, 8.107, 7.191], [3.147, 9.31, 7.946], [2.818, 9.146, 12.911], [4.88, 0.174, 12.724], [7.892, 9.319, 11.122], [3.262, 2.797, 5.683], [2.335, 5.307, 8.793], [7.205, 8.086, 10.307], [6.817, 0.066, 10.858], [1.242, 1.736, 14.071], [0.511, 8.303, 12.474], [0.245, 10.005, 6.283], [3.915, 2.784, 22.725], [0.128, 2.788, 14.62], [7.184, 3.269, 15.807], [1.474, 2.784, 22.786], [9.469, 1.157, 18.601], [2.623, 4.533, 22.36], [9.123, 8.033, 20.771], [1.642, 9.898, 16.222], [0.034, 6.282, 21.261], [9.164, 9.788, 22.721], [4.752, 6.203, 19.063], [5.221, 8.21, 16.841], [2.425, 2.295, 15.136], [5.15, 9.782, 19.105], [2.844, 9.973, 17.899], [9.163, 2.788, 22.724], [6.722, 2.785, 22.778], [2.622, 1.033, 22.359], [6.403, 1.036, 20.96], [4.728, 4.092, 16.881], [7.869, 4.535, 22.352], [3.568, 4.559, 18.351], [1.473, 9.782, 22.784], [0.036, 2.785, 21.255], [9.126, 1.041, 20.768], [1.009, 2.938, 16.686], [3.854, 1.079, 18.62], [7.962, 4.473, 13.892], [4.981, 2.928, 19.163], [0.39, 8.529, 17.015], [2.622, 8.032, 22.361], [5.367, 1.19, 17.284], [0.859, 6.563, 16.377], [5.284, 6.286, 21.251], [6.399, 4.536, 20.962], [7.87, 8.034, 22.353], [2.625, 2.593, 18.102], [6.438, 2.992, 17.652], [3.875, 1.036, 20.774], [10.266, 6.203, 19.205], [6.723, 6.286, 22.777], [3.916, 9.788, 22.731], [9.515, 8.039, 18.568], [3.874, 8.039, 20.774], [3.978, 7.975, 18.52], [7.872, 1.036, 22.351], [1.151, 1.034, 20.97], [0.038, 9.783, 21.254], [8.017, 0.722, 17.351], [9.119, 4.472, 18.71], [2.506, 7.028, 17.741], [5.285, 2.785, 21.252], [9.332, 6.619, 17.003], [1.877, 4.772, 16.977], [0.015, 2.881, 19.065], [1.149, 4.536, 20.974], [1.475, 6.283, 22.792], [3.918, 6.286, 22.728], [7.687, 8.587, 18.355], [6.723, 9.786, 22.779], [6.741, 6.6, 15.173], [10.212, 9.86, 19.19], [9.12, 4.541, 20.769], [3.871, 4.539, 20.771], [9.164, 6.284, 22.733], [7.966, 2.732, 18.941], [1.151, 8.029, 20.972], [6.549, 9.91, 17.483], [5.284, 9.786, 21.256], [8.328, 5.271, 15.873], [9.714, 3.916, 16.84], [6.4, 8.036, 20.962], [5.373, 3.598, 11.68], [7.946, 10.324, 14.119], [0.495, 0.983, 17.082], [10.238, 5.682, 14.895], [3.988, 3.575, 15.059], [5.858, 5.52, 13.75], [8.148, 9.173, 12.658], [5.588, 3.366, 13.746], [3.513, 10.159, 15.186], [9.931, 4.285, 13.588], [7.005, 9.316, 15.522], [1.32, 3.367, 11.411], [3.904, 5.44, 14.421], [1.133, 10.168, 12.078], [0.982, 7.547, 10.71], [9.965, 3.992, 11.679]]}, "structure_after_r2SCAN": {"cell_angstrom": [10.5, 10.5, 28.0], "elements": "O O O O O Si Si O O O O O O O Si O O Si O O O Si Si Si Si O O Si O O O Si O Si O O O O O O O Si O O O Si O Si O O Si Si O O Si O Si O O Si Si O O O Si O Si O O Si O Si O O O O Hf Hf O Hf Hf O O O O O O O O Hf O O Hf Hf O Hf O Hf Hf O O O Hf O Hf Hf O Hf O Hf O O O O Hf O Hf Hf O Hf O Hf O Hf O O O O O O O O O O O O O O O Hf Hf Hf O O Mg Mg O O Mg Mg O O O Mg O Mg O Mg Mg O", "tags": "0001000011000001111000010111010011111001001001101011111011010011100111102112122122111112222121222111112112221121221212221112111222121122212121121111111111111111", "positions_angstrom": [[8.595, 2.858, 5.208], [7.49, 2.323, 7.519], [4.572, 2.184, 7.803], [2.672, 4.282, 12.569], [8.938, 7.068, 8.46], [7.246, 3.088, 6.11], [4.482, 1.883, 6.214], [7.182, 4.684, 6.392], [7.389, 3.456, 11.395], [2.687, 1.234, 9.272], [0.291, 10.341, 7.873], [3.583, 8.041, 5.756], [9.866, 8.601, 6.167], [5.073, 6.066, 6.321], [10.054, 2.414, 5.811], [2.014, 7.957, 14.868], [4.952, 5.52, 11.801], [3.831, 2.404, 9.238], [3.29, 3.917, 9.681], [5.875, 2.416, 5.53], [7.478, 7.368, 6.358], [3.532, 6.531, 6.36], [8.811, 2.454, 8.441], [5.338, 0.45, 11.025], [6.568, 6.095, 6.895], [8.856, 3.807, 9.264], [1.766, 9.438, 10.238], [3.58, 5.589, 12.696], [2.935, 6.519, 7.881], [5.212, 8.57, 13.922], [10.207, 0.818, 5.473], [3.209, 9.513, 6.344], [2.594, 6.874, 12.326], [1.991, 8.072, 13.272], [1.564, 1.834, 12.3], [7.988, 1.89, 13.67], [9.089, 1.179, 9.353], [2.65, 5.409, 5.547], [6.499, 6.269, 8.516], [1.046, 0.41, 14.284], [4.184, 0.282, 5.969], [2.167, 3.931, 6.088], [1.396, 5.828, 9.923], [8.343, 9.506, 7.985], [10.048, 2.59, 7.421], [7.704, 6.773, 9.526], [7.666, 5.235, 17.511], [9.527, 10.202, 8.883], [8.269, 5.822, 10.678], [0.786, 3.398, 5.384], [4.24, 9.874, 13.688], [7.386, 3.299, 14.001], [9.441, 9.441, 10.317], [4.384, 9.982, 10.153], [6.174, 8.294, 15.209], [2.064, 4.099, 7.722], [2.947, 10.085, 9.382], [4.909, 2.014, 10.487], [1.741, 9.798, 5.749], [8.647, 4.224, 10.83], [8.673, 8.107, 7.191], [3.147, 9.31, 7.946], [2.95, 9.36, 12.824], [5.0, 0.392, 12.624], [7.914, 9.34, 11.07], [3.262, 2.797, 5.683], [2.335, 5.307, 8.793], [7.2, 8.091, 10.303], [6.88, 0.105, 10.74], [1.449, 1.978, 13.938], [0.644, 8.445, 12.491], [0.245, 10.005, 6.283], [4.2, 3.117, 22.486], [0.356, 3.053, 14.493], [7.541, 3.617, 15.613], [1.758, 3.116, 22.546], [9.648, 1.46, 18.388], [2.908, 4.866, 22.12], [9.408, 8.365, 20.532], [1.849, 10.205, 16.115], [0.319, 6.615, 21.022], [9.449, 10.12, 22.482], [5.135, 6.564, 18.856], [5.425, 8.483, 16.658], [2.643, 2.48, 15.009], [5.4, 10.119, 18.872], [3.061, 10.276, 17.76], [9.448, 3.12, 22.484], [7.007, 3.118, 22.539], [2.907, 1.365, 22.119], [6.688, 1.368, 20.721], [5.037, 4.422, 16.684], [8.154, 4.867, 22.113], [3.84, 5.003, 18.078], [1.758, 10.114, 22.545], [0.321, 3.117, 21.016], [9.41, 1.374, 20.528], [1.258, 3.247, 16.555], [4.083, 1.443, 18.403], [8.167, 4.767, 13.645], [5.302, 3.183, 18.944], [0.774, 8.728, 16.915], [2.907, 8.364, 22.122], [5.504, 1.514, 16.986], [1.02, 6.73, 16.225], [5.569, 6.618, 21.012], [6.683, 4.868, 20.722], [8.154, 8.366, 22.114], [2.874, 2.98, 17.926], [6.73, 3.22, 17.426], [4.16, 1.368, 20.534], [10.533, 6.527, 18.911], [7.007, 6.618, 22.537], [4.2, 10.12, 22.491], [9.76, 8.383, 18.343], [4.159, 8.372, 20.535], [4.226, 8.261, 18.355], [8.157, 1.368, 22.111], [1.436, 1.366, 20.73], [0.323, 10.115, 21.015], [8.086, 1.225, 17.153], [9.335, 4.798, 18.496], [2.848, 7.027, 17.733], [5.57, 3.117, 21.013], [9.442, 7.086, 16.723], [2.259, 5.022, 16.507], [0.253, 3.164, 18.78], [1.434, 4.868, 20.734], [1.76, 6.615, 22.552], [4.203, 6.618, 22.488], [7.988, 9.124, 18.142], [7.008, 10.118, 22.54], [6.917, 6.876, 14.952], [10.484, 10.194, 18.956], [9.405, 4.873, 20.529], [4.156, 4.871, 20.532], [9.449, 6.617, 22.493], [8.229, 3.084, 18.773], [1.436, 8.362, 20.733], [6.716, 10.27, 17.242], [5.569, 10.118, 21.016], [8.521, 5.65, 15.641], [10.113, 4.482, 16.656], [6.685, 8.368, 20.723], [5.525, 3.638, 11.638], [8.104, 10.568, 13.932], [0.673, 1.268, 16.877], [10.426, 6.037, 14.652], [4.138, 3.903, 14.957], [6.077, 5.753, 13.503], [8.165, 9.252, 12.607], [5.796, 3.595, 13.667], [3.688, 10.392, 15.079], [10.184, 4.547, 13.44], [7.172, 9.594, 15.327], [1.502, 3.573, 11.267], [4.161, 5.74, 14.195], [1.235, 10.348, 12.118], [1.16, 7.595, 10.771], [10.104, 4.087, 11.557]]}, "notes_on_the_results": {"known_limit": "The melt's height was fixed by an assumed volume for each oxide, mostly near its crystal's, so the added thickness largely repeats that input, and says little about which volumes suit a glass. Also, the blank's own HfO₂ opens about two Si–O–Si bridges a cell, and leaves about four more oxygens on one Si, so a gain in bridges against the blank needn't mean that a layer makes any. "}, "run_times": ["melt and quench of 2 cells with the learned potential PET-MAD, 64 runs (160 atoms): 1,959 to 4,689 s each on 4 vCPUs (AMD EPYC, Intel Xeon).", "r²SCAN relaxation, 128 runs (160 atoms): 95 to 532 s each on 16 vCPUs (AMD EPYC, Intel Xeon).", "HSE06 single point, 4 runs (160 atoms): 400 to 609 s each on 16 vCPUs (AMD EPYC, Intel Xeon)."]}